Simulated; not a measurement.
{"formula": "La3CmO7", "space_group": "Cmcm", "property": "band gap", "method": {"name": "HSE06, without phonons or spin–orbit coupling, but for the values that name the coupling", "program": "dft", "known_error": "We have no test on such magnets, and in our tests on four magnetic dioxides of actinides HSE06 missed the measured gap by 0.3 eV on average."}, "notes": ["The least direct gap is taken within one spin.", "That is with the moments along c, and is only an estimate, since a magnet's band edges may be other states in the two methods.", "Coordinates of k are in the reciprocal axes of the conventional cell.", "The remaining notes are on the crystal's structure and ground state.", "Nearly all the compounds of Cm from which the hull is built are copies of like elements' compounds, so a missing competing phase is likelier than usual.", "A partly filled 5f shell has several states in r²SCAN, and a calculation can end in one that is up to 0.1 eV per atom above the lowest, with another gap and another ranking of the magnetic orders.", "The ground state's moments on curium are the spins alone, without the orbital moments that spin–orbit coupling brings. The real moments on curium, and their order, may be quite different, or they may vanish.", "r²SCAN puts the filled 5f levels of curium too high and the empty ones too low, so the real gap may be much wider than r²SCAN's, as it was by 1.5 to 2 eV in our tests of three dioxides.", "r²SCAN can choose the wrong magnetic order, or give one to a crystal that really has none."], "caution": "The crystal's structure or ground state is in some doubt; see the notes after the results.", "values": {"band_gap_eV": 1.16, "gap_type": "indirect, but nearly direct", "valence_top_at": "Γ", "conduction_bottom_at": "zone-boundary point k = (0.5, 0.5, 0)", "least_direct_gap_eV": 1.19, "least_direct_gap_at": "Γ", "band_gap_with_spin_orbit_eV": 1.18}, "structure": {"cell": {"a": 7.821, "b": 11.23, "c": 8.085}, "sites": [["La", "4a", 0, 0, 0], ["La", "8g", 0.2329, 0.2661, 0.25], ["Cm", "4b", 0, 0.5, 0], ["O", "4c", 0, 0.1331, 0.25], ["O", "4c", 0, 0.413, 0.25], ["O", "4c", 0, 0.8715, 0.25], ["O", "16h", 0.2027, 0.3779, 0.5276]], "relaxed_in": "r²SCAN", "starting_structure": "a guess, made by putting other elements into another crystal's structure, with its cell estimated from like compounds, by learned potentials and a fit to DFT's volumes"}, "ground_state": {"method": "r²SCAN", "program": "dft", "energy_above_hull_meV_per_atom": 1, "band_gap_eV": 0.2, "band_gap_with_spin_orbit_eV": 0.22, "magnetic_order": "ferromagnetic", "kind_of_order_is_decided_in_this_method": false}, "notes_on_the_results": {"notes": ["Both edges belong to the majority spin.", "The gap with spin–orbit coupling is HSE06's, plus the 0.02 eV that the coupling adds to the gap in r²SCAN on this structure.", "The coupling changes the ground state's gap by at most a third, and on average narrows its direct gaps by under a third of the least one, so the bands are taken not to be inverted by it.", "The remaining notes are on the crystal's structure and ground state.", "The magnetic order is undecided, since the lowest states are too close to rank with confidence.", "The gap depends on the order: in r²SCAN and on the same k-points, another state, with opposed spins and no net moment, has a gap that is 0.57 eV wider."]}, "run_times": {"this_property": ["HSE06 single point with band energies (22 atoms, 3×3×3 k-mesh, bands at 7 k-points, spin-polarised): 15 min on 16 vCPUs (Intel Xeon).", "PBEsol+U single point, 2 runs (22 atoms, 8 k-points, spin-polarised): 34 to 35 s each on 4 vCPUs (Intel Xeon).", "PBEsol+U search for the lowest filling of the orbitals (22 atoms, 8 k-points, spin-polarised, light settings): 27 s on 4 vCPUs (Intel Xeon).", "HSE06 single point (22 atoms, 3×3×3 k-mesh, spin-polarised): 4.4 min on 16 vCPUs (Intel Xeon).", "Together these used 5.1 vCPU-hours."]}}